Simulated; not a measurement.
{"formula": "Pt6CuGa", "space_group": "Fm-3m", "property": "relaxed structure and formation energy", "method": {"name": "r²SCAN", "program": "our DFT code", "known_error": "On alloys and other crystals with few anions or none in our tests, it missed measured formation enthalpies by 0.05 eV per atom and volumes by 1.5% on average. Its competing phases and elements may have used any of our builds. Put on one zero, their energies agreed within 0.13 meV per atom in nine of ten, but about one magnetic run in fifty ended in another state."}, "notes": ["A learned potential took the relaxation's first steps, and DFT finished it. No distortion of lower symmetry was looked for, except any that an order of spins or orbitals brings, so the crystal may be unstable against one.", "The values with spin–orbit coupling rest on a further run, with no atom moved. All the others leave it out. In our tests on six compounds, our DFT code and VASP differed by 0.01 eV per atom on average in the coupling's effect on the formation energy.", "The hull is built from a list of measured and predicted phases of these elements, in the same method. Most of those were relaxed by a learned potential and then loosely by DFT, which in a few left the potential's cell as it was.", "In our tests the cohesive energies of 22 transition metals missed by 0.4 eV per atom on average, and a compound carries its elements' errors in proportion.", "The states at the Fermi level are averaged over about 0.1 eV.", "The formation energy is relative to fcc Pt, fcc Cu and α-Ga.", "Our list of phases has no other structure of this formula, so none was compared."], "values": {"formation_energy_eV_per_atom": -0.275, "energy_above_hull_meV_per_atom": 35, "cohesive_energy_eV_per_atom": 5.38, "band_gap_eV": 0.0, "states_at_fermi_level_per_eV_per_atom": 0.99, "unenhanced_sommerfeld_coefficient_mJ_per_K2_per_mol_of_atoms": 2.34, "density_g_per_cm3": 18.41, "volume_Å3_per_atom": 14.7, "magnetic_order": "none", "formation_energy_with_spin_orbit_eV_per_atom": -0.253, "band_gap_with_spin_orbit_eV": 0.0, "states_at_fermi_level_with_spin_orbit_per_eV_per_atom": 0.91, "dimensions_of_bonding": 3, "is_polar": false, "nearest_neighbours_Å": {"Pt–Cu": 2.75, "Pt–Ga": 2.75, "Pt–Pt": 2.75}, "neighbours": {"Pt": "8 Pt at 2.75 Å, 2 Cu at 2.75 Å and 2 Ga at 2.75 Å [cuboctahedron]", "Cu": "12 Pt at 2.75 Å [cuboctahedron]", "Ga": "12 Pt at 2.75 Å [cuboctahedron]"}, "shortest_distances_of_other_pairs_Å": {"Cu–Ga": 3.89}, "lowest_mixture_of_other_formulas": [{"formula": "Pt3Cu", "space_group": "Cmmm", "share_of_atoms": 0.5, "formation_energy_eV_per_atom": -0.141, "structure_is_from": "Alexandria"}, {"formula": "Pt3Ga", "space_group": "P4/mbm", "share_of_atoms": 0.5, "formation_energy_eV_per_atom": -0.48, "structure_is_from": "the Materials Project"}], "energy_above_that_mixture_meV_per_atom": 35}, "structure": {"cell": {"a": 7.777}, "sites": [["Pt", "24d", 0, 0.25, 0.25], ["Cu", "4a", 0, 0, 0], ["Ga", "4b", 0.5, 0.5, 0.5]], "relaxed_in": "r²SCAN", "before_relaxation": {"source": "a calculated one, made by putting other elements into a structure from the Materials Project or the Crystallography Open Database and relaxing it with the learned potential PET-OMat", "space_group": "Fm-3m", "cell": {"a": 7.834}, "sites": [["Pt", "24d", 0, 0.25, 0.25], ["Cu", "4a", 0, 0, 0], ["Ga", "4b", 0.5, 0.5, 0.5]]}}, "notes_on_the_results": {"notes": ["No lower state came from starting with parallel or opposed spins."]}, "run_times": {"relaxation_and_ground_state": ["The learned potential PET-MAD, first guess at the structure, which DFT may not use (8 atoms): 10 s on 4 vCPUs (AMD EPYC).", "Our DFT code, r²SCAN single point, 12 runs: from 4 s (8 atoms, 432 k-points, light settings) to 97 s (16 atoms, 216 k-points, spin-polarised, light settings) on 4 vCPUs, summing to 4.1 min.", "Our DFT code, r²SCAN relaxation (8 atoms, 7×7×7 k-mesh, 4 steps): 9 s on 4 vCPUs (Intel Xeon Platinum 8259CL).", "Our DFT code, r²SCAN single point with band energies (8 atoms, 7×7×7 k-mesh, bands at 72 k-points): 9 s on 4 vCPUs (AMD EPYC).", "Our DFT code, r²SCAN single point with density of states (8 atoms, 6×6×6 k-mesh, 12×12×12 k-mesh for the density of states): 7 s on 4 vCPUs (AMD EPYC 9R45).", "Our DFT code, r²SCAN+SOC single point with density of states (8 atoms, 6×6×6 k-mesh, 12×12×12 k-mesh for the density of states): 23 s on 4 vCPUs (AMD EPYC 9R45).", "Together these used 20 vCPU-minutes."]}}